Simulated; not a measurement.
{"material": "amorphous Sn₅₆Si₂₃In₂₁ oxide", "nominal_atomic_percent": {"In": 7.25, "O": 65.46, "Si": 7.94, "Sn": 19.34}, "how_its_cells_were_made": "The learned potential PET-MAD-S 1.6 cooled 6 melts of about 100 atoms (starting temperature 3100 to 4100 K) at 69 to 89 K/ps, with its pressure corrected to DFT's, to 45% of their starting temperature, and then to 300 K in a few ps. VASP, in r²SCAN+rVV10 without spin, then relaxed each glass's atoms and volume at 0 K. Springs kept the hot anions from pairing. So fast a quench leaves more disorder than a real glass has, and the composition may really crystallise or unmix.", "cell": "Number 4 of 6. One cell's values scatter about the glass's.", "atoms_in_the_cell": {"In": 8, "O": 68, "Si": 8, "Sn": 20}, "structure": {"method": "A learned potential's quench, last relaxed in r²SCAN+rVV10 by our DFT code.", "cubic_cell_side_angstrom": 10.952, "positions_angstrom": {"In": [[0.05, 3.41, 6.92], [6.79, 10.34, 0.3], [8.44, 5.24, 4.46], [3.19, 8.35, 3.96], [2.3, 6.36, 0.15], [2.62, 5.51, 6.41], [5.11, 2.32, 1.44], [9.32, 2.29, 1.9]], "O": [[1.42, 7.32, 7.73], [9.67, 9.06, 3.29], [6.2, 0.18, 6.79], [3.57, 4.43, 4.98], [9.45, 6.88, 5.35], [5.33, 0.31, 1.51], [2.86, 1.42, 1.66], [3.11, 4.99, 9.75], [10.82, 6.65, 2.62], [2.81, 8.06, 9.77], [4.43, 8.61, 2.27], [5.98, 5.83, 2.12], [8.91, 4.31, 2.67], [10.33, 1.6, 6.09], [3.64, 10.64, 3.81], [6.89, 5.88, 6.06], [1.83, 6.92, 4.56], [8.92, 0.28, 8.15], [0.53, 5.85, 10.34], [6.74, 9.37, 4.11], [7.34, 8.54, 6.66], [2.52, 6.28, 2.17], [10.4, 8.44, 0.52], [0.49, 2.69, 1.43], [1.94, 1.89, 4.32], [10.22, 8.88, 6.56], [2.69, 9.62, 7.78], [5.49, 1.49, 4.32], [8.17, 9.27, 9.79], [2.12, 3.66, 7.58], [6.17, 3.02, 6.45], [4.29, 6.2, 7.51], [4.53, 3.39, 8.66], [0.34, 9.41, 8.96], [5.02, 6.94, 4.31], [8.0, 2.08, 4.7], [8.56, 0.68, 0.27], [7.4, 2.83, 8.59], [1.18, 10.41, 4.83], [7.14, 2.55, 1.85], [6.42, 4.02, 4.08], [5.46, 8.5, 8.44], [8.54, 6.05, 0.5], [4.44, 8.9, 5.73], [10.92, 0.06, 1.23], [3.38, 0.52, 6.07], [8.88, 3.49, 0.03], [4.84, 9.48, 10.74], [1.3, 0.83, 7.58], [8.89, 10.65, 5.48], [1.07, 4.52, 3.56], [7.97, 7.08, 3.41], [0.56, 5.28, 6.28], [9.02, 4.08, 6.12], [3.87, 3.76, 2.31], [5.77, 3.97, 0.11], [2.25, 2.6, 10.08], [9.32, 6.02, 8.27], [3.9, 0.97, 8.5], [10.07, 3.44, 8.77], [6.89, 5.59, 8.9], [10.72, 0.94, 9.82], [1.94, 9.3, 2.4], [10.02, 1.03, 3.48], [7.43, 8.64, 1.4], [6.5, 0.46, 9.37], [4.8, 6.86, 10.57], [2.35, 10.55, 10.74]], "Si": [[2.88, 3.52, 8.98], [1.23, 6.1, 3.22], [4.54, 8.25, 9.78], [6.48, 2.62, 4.89], [2.48, 0.46, 4.71], [2.82, 0.26, 7.6], [1.74, 8.64, 8.63], [9.26, 1.15, 4.92]], "Sn": [[7.2, 9.91, 8.15], [5.13, 5.17, 9.56], [7.64, 4.58, 7.42], [9.23, 7.54, 1.8], [4.75, 5.06, 3.6], [8.9, 1.92, 9.55], [5.59, 7.37, 6.53], [1.33, 1.26, 0.18], [10.56, 6.89, 6.97], [3.56, 10.26, 1.35], [5.68, 1.78, 8.05], [8.6, 8.69, 4.99], [2.03, 3.03, 2.73], [9.76, 5.12, 10.04], [7.38, 4.51, 1.3], [6.19, 7.83, 2.73], [0.26, 10.21, 2.99], [5.37, 10.57, 5.03], [10.61, 10.73, 7.18], [9.96, 10.07, 10.52]]}}, "density": {"method": "The volume that VASP's r²SCAN+rVV10 gave after the learned potential's quench.", "known_error": "It was 4% from the measured density (root mean square) in 45 oxide glasses and dense films.", "g_per_cm3": 5.82}, "thermal_conductivity": {"method": "Calculated by the harmonic theory of Allen and Feldman, in r²SCAN+rVV10 without spin, by our plane-wave PAW DFT code. That relaxed the cell's atoms again at its volume, to 0.003 eV/Å, and found its force constants by perturbation theory, at 500 eV and Γ. They were interpolated to 4×4×4 wavevectors, with the long-ranged forces of the Born charges. A mode's diffusivity sums its couplings to the others by the heat flux, and we gave that sum's delta function a Gaussian's standard deviation of 1.1 meV, which is four spacings of the lower half of the modes. The modes have Bose–Einstein statistics, and the structure is frozen at every temperature. Anharmonicity, the long free paths of sound waves, any electrons' heat and a film's interfaces are left out.", "known_error": "It usually reads low, and it failed its check on films. For about 55 bulk oxide glasses at room temperature, it gave a median 0.8 of the measured value, and 0.65 to 1.1 for eight in ten. About a quarter of those were measured as diffusivities, which we multiplied by our own heat capacities. For 19 oxide and nitride films the median was 0.8 too, but that range was 0.5 to 1.6, and it predicted the changes between one laboratory's films no better than assuming none. In–Zn and In–Ga–Zn oxides read 0.45 to 0.75, and no oxide of Hf or Zr could be checked. Other temperatures are nearly unchecked, and the cold values can be much lower still, as Si₃N₄'s was at 100 K.", "at_300_k_w_per_m_k": 0.713, "along_x_y_and_z_at_300_k_w_per_m_k": [0.777, 0.724, 0.637], "by_temperature_w_per_m_k": {"100 K": 0.402, "150 K": 0.528, "200 K": 0.613, "250 K": 0.672, "300 K": 0.713, "400 K": 0.763, "500 K": 0.792, "600 K": 0.809}}, "dielectric_response": {"method": "Perturbation theory in r²SCAN+rVV10 by our DFT code, on a shifted 2×2×2 mesh, with the ions' part from the harmonic modes at Γ. One soft mode can dominate that part in a cell.", "known_error": "These weren't themselves checked against measurements. In 356 oxide cells both constants were a median 2% above those of a method in VASP, whose static constant erred by about 25% against measured oxides. That one was 1.6 to 1.8 times too high for five of nine films with much La or Zr, and only 0.4 to 0.6 of the four highest measured constants, those of Nb₂O₅, SrTa₂O₆, LaLuO₃ and a bismuth borate.", "electronic_dielectric_constant": 3.87, "static_dielectric_constant": 15.6, "mean_born_charges_e": {"In": 3.39, "O": -1.99, "Si": 3.42, "Sn": 4.04}}, "run_times": ["r²SCAN+rVV10 relaxation, perturbation theory with a field and Allen–Feldman sums in our DFT code (104 atoms): 539 s on 16 vCPUs (AMD EPYC)."]}